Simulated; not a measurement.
{"formula": "Li8N2Te", "space_group": "I4_1md", "property": "point defect", "of": {"defect": "S on N's site"}, "method": {"name": "r²SCAN supercell at one k-point, searched from several starting structures in PBEsol, relaxed in VASP, given its energies by single points in our DFT code, corrected for its size, and set against HSE06's band edges", "program": "VASP 6.6.1 for the supercells' structures, with our DFT code for their energies, our DFT code for the band edges and the permittivity, and pydefect 0.10.1 for the correction", "known_error": "Twenty donors' levels were 0.15 eV from measured ones on average, but the seven deeper than 0.1 eV were 0.4 off and the worst 1.4; formation energies were 0.5 eV off for Schottky and Frenkel pairs, nearly all in halides, and a like calculation of neutral oxygen vacancies was 0.8 eV off. All those tests but the oxygen vacancies' had VASP's energies for the supercells, and not our DFT code's. The cells weren't relaxed again in our DFT code, which would usually change the energies only slightly."}, "notes": ["Charges from +1 to −1 were calculated, in a supercell of 88 atoms whose images lie 10.1 Å apart. There, at one mean-value k-point, away from Γ, VASP relaxed ten defect structures with PBEsol, and then, with r²SCAN, the best at each charge that the defect held. A relaxation stops, often at its first step in the second functional, once it is predicted to gain under 4 meV more in the first or 8 meV in the second, and that gain is counted. One that runs out of steps may have up to 50 meV left. The size correction (after Kumagai and Oba) uses a static permittivity of 14.9 to 15.2 by axis.", "The remaining notes are on the crystal's structure and ground state.", "The gap in r²SCAN is typically 20 to 30% too narrow, by our tests."], "caution": "Some of these results are doubtful; see the notes after them.", "structure": {"cell": {"a": 7.167, "c": 10.191}, "sites": [["Li", "4a", 0, 0, 0], ["Li", "4a", 0, 0, 0.4178], ["Li", "8b", 0, 0.1542, 0.1845], ["Li", "16c", 0.1861, 0.2456, 0.5476], ["N", "8b", 0, 0.269, 0.3759], ["Te", "4a", 0, 0, 0.7296]], "relaxed_in": "r²SCAN", "starting_structure": "a calculated one from the Materials Project"}, "values": {"host_band_gap_eV": 3.39, "stable_charges": [1, 0], "further_charges_may_be_stable": true, "transition_levels": [{"charges": "+1/0", "above_valence_band_eV": 3.36, "below_conduction_band_eV": 0.03, "kind": "shallow donor"}], "formation_energy_with_fermi_level_at_valence_band_top_eV": {"+1": -1.07, "0": 2.29}, "formation_energy_with_fermi_level_in_mid_gap_eV": 0.62, "growth_for_these_energies": {"favours_the_defect": "most", "chemical_potentials_from_elements_at_0_K_eV": {"S": -4.53, "N": -1.92}, "in_equilibrium_with": ["elemental Li", "solid Li₂Te from the Materials Project", "solid Li₂S from the Materials Project"]}}, "ground_state": {"method": "r²SCAN", "program": "our DFT code", "energy_above_hull_meV_per_atom": 0, "magnetic_order": "none"}, "notes_on_the_results": {"notes": ["Aligned by the mean electrostatic potential, HSE06's valence-band top lies 0.53 eV below r²SCAN's, and its conduction-band bottom 0.10 eV below r²SCAN's, whose gap is 2.96 eV with the supercell's settings. These values leave out spin–orbit coupling, which narrows the ground state's gap by 0.04 eV. Unless it is said below, a deep level stays put while those edges move, so its depth changes by that edge's shift.", "The formation energies and levels are from single points in our DFT code with r²SCAN, at the same k-point, on the structures that VASP relaxed: the perfect cell's and the defect's at a charge of +1. The elements' energies are our DFT code's too, as the chemical potentials are. The structures, the spins, the orbitals that decide which states count and the band masses are VASP's. So are r²SCAN's own gap and band edges above.", "The level (+1/0) is shallow: no deeper state of its electron was found by a search that began in PBEsol, and a hydrogen-like model with a calculated band mass of 0.5 free-electron masses binds it by roughly 0.03 eV.", "At a charge of +1, it has 9 Li at 2.24 to 2.51 Å, where N had 9 Li at 1.97 to 2.21 Å.", "At a charge of −1 the extra electrons spread widely from each of the search's usual starting structures that settled in PBEsol, whose conduction band lies too low. So four distorted starting structures were relaxed again at a k-point where that band lies 0.31 eV higher. None gave a settled structure with those electrons localised in the gap. A DX centre isn't ruled out.", "N₂ is taken as no richer than at 1000 K and 1 bar, and all else is at 0 K. With the Fermi level less than 1.07 eV above the valence-band top its energy is below zero, so it would form until it had pushed the Fermi level back. The supercell's shape and volume were held, and the strain around this S reaches its images, so the formation energies may be too high or too low.", "Only the nearest neighbours are listed, so longer bonds may be left out. HSE06 often makes so wide a gap too narrow, by a few tenths of an eV or, in the widest, by over 2 eV, so levels may lie further from one edge or both than is given, and one just inside the true gap may be missed. The edges' error also passes into the formation energies of charged states, and of those with a shallow or localised carrier."]}, "run_times": {"this_property": ["Our DFT code, r²SCAN single point (22 atoms, 75 k-points): 12 s on 4 vCPUs (AMD EPYC).", "Our DFT code, HSE06 single point with band energies (22 atoms, 75 k-points, bands at 4 k-points): 1.8 min on 16 vCPUs (AMD EPYC).", "Our DFT code, r²SCAN single point with band energies (22 atoms, 75 k-points, bands at 4 k-points): 11 s on 4 vCPUs (AMD EPYC).", "Our DFT code, r²SCAN DFPT Γ-point phonons, permittivity and Born charges with their ground state (22 atoms, 75 k-points, further k-points of its own for the field's response): 39 s on 16 vCPUs (AMD EPYC).", "pydefect, finite-size charge corrections, 9 runs: 2 to 3 s each on 4 vCPUs (AMD EPYC), summing to 23 s.", "Our DFT code, r²SCAN single point, 2 runs (88 atoms, 1 k-point): 27 s (charged cell) and 50 s on 4 vCPUs (Intel Xeon).", "Its runs, timed or not, include those on the perfect crystal, and any on an element, but not those behind its hull of competing phases."]}}